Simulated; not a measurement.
{"material": "Al0.75Sc0.25N with La on 8.33% of the cation sites, as a (0001) film at -2% biaxial strain", "series": ["Wurtzites with 4 La on cation sites, in a cell of 48 formula units, as a film at -2% strain: the host changes", "Al0.75Sc0.25N with 4 X on cation sites, in a cell of 48 formula units, as a film at -2% strain: the element X changes", "Al0.75Sc0.25N with 4 La on cation sites, in a cell of 48 formula units, as a film: the strain changes", "Al0.75Sc0.25N with n La on cation sites, in a cell of 48 formula units, as a film at -2% strain: the number n changes"], "method": "Plane-wave PAW DFT in our DFT code, with static nuclei, in a neutral periodic cell of 48 formula units, Al32Sc12La4N48. Structures were searched with the learned potential PET-MAD, which also proposed the steps, and relaxed on r²SCAN+rVV10's forces at the k-point (¼, ¼, ¼). Values in r²SCAN, PBEsol and LDA are each relaxed again in that functional, on its own lattice, and HSE06's are single points on the r²SCAN+rVV10 structures. Energies, gaps and charges are taken on four k-points that include Γ, after a search for lower electronic states, which also tries spin in the main method, and in the others if the gap is narrow. A gap is between the last filled and the first empty level there, a defect's included. The smooth cutoff is centred at 570 eV, or 510 eV in HSE06. The film is a bulk cell with no surfaces, whose plane is held at this strain from the same composition's stress-free wurtzite phase (positive is tensile). Its height is free. The cations are in one fixed quasi-random arrangement. Coordinations are Hoppe's effective ones, with their weighted bond lengths. The layered structure is the wurtzite's own cell, relaxed with each column's mean buckling held at zero, so it needn't be a minimum. Two cells' levels are lined up by the mean electrostatic potential at their N atoms. There is no vibrational, surface or interface energy.", "known_errors": ["The checks against measurements give mean differences, for r²SCAN+rVV10 unless another method is named. Our marks were set beforehand. A value's is in brackets, and changes between compositions or stresses have to be within 50% of their size, with 80% going the right way.", "The lattice constant a, against AlScN and GaScN films: 0.8% off on 13 values (mark 1%); the changes are 31% off; 9 of 9 go the right way. This met our marks.", "The ratio c/a, against AlScN, AlBN, GaScN and ZnMgO films: 0.9% off on 20 values (mark 1.5%); the changes are 33% off; 12 of 12 go the right way. This met our marks.", "The HSE06 gap, against AlScN, AlBN, AlYN and ZnMgO films: 12% off on 13 values (mark 10%); the changes are 39% off; 7 of 8 go the right way. This missed our marks.", "The dopant's share past which rock salt is lower than wurtzite, against where it first appears in films: 33% off on 4 values (mark 25%). This missed our marks. It's 49% against 35 to 40% in AlScN, 37% against 58% in ZnMgO, and 19% against 30% in AlCrN.", "Other dopants weren't checked, nor the effects of vacancies or strain.", "VASP's r²SCAN+rVV10 differs by 1% on 7 energies (of 339 meV per formula unit on average).", "In undoped crystals, on 33 energies (of 350 meV per formula unit on average), the differences from the RPA are 3% for r²SCAN+rVV10, 5% for r²SCAN, 9% for PBEsol, 6% for LDA and 4% for HSE06.", "A doped cell's stress-free phases are searched twice, the second time harder. So a lower form may remain.", "Another quasi-random arrangement of the dopants changed 36 energies between phases by 5% on average, and 27 meV per formula unit at most."], "energy_over_the_wurtzite_phase_meV_per_formula_unit": {"layered hexagonal (held flat)": {"r²SCAN+rVV10": 474.7, "r²SCAN": 470.3, "PBEsol": 419.5, "LDA": 425.7, "HSE06": 467.2, "methods_agree_on_the_sign": "yes"}}, "lowest_of_these": {"r²SCAN+rVV10": "wurtzite", "r²SCAN": "wurtzite", "PBEsol": "wurtzite", "LDA": "wurtzite", "HSE06": "wurtzite"}, "changes": {"from": "Al0.75Sc0.25N with La on 8.33% of the cation sites, as a (0001) film at 0% biaxial strain", "the layered hexagonal (held flat) phase's energy over the wurtzite phase's, in meV per formula unit": {"r²SCAN+rVV10": 132.2, "r²SCAN": 124.1, "PBEsol": 123.9, "LDA": 125.7, "HSE06": 130.3, "methods_agree_on_the_sign": "yes"}, "the wurtzite phase's gap, in eV": {"r²SCAN+rVV10": 0.06, "r²SCAN": 0.07, "PBEsol": 0.08, "LDA": 0.07, "HSE06": 0.08, "methods_agree_on_the_sign": "yes"}, "the wurtzite phase's last filled and first empty levels, in eV": {"HSE06": [-0.03, 0.06]}}, "phases": {"wurtzite": {"search": "PET-MAD relaxed 17 starts, of which 17 kept this phase, and r²SCAN+rVV10 refined 1.", "r²SCAN+rVV10": {"a_A": 3.226, "c_A": 5.192, "c_over_a": 1.61, "mean_u": 0.3844, "least_and_most_buckling_of_a_column_A": [0.26, 0.74], "volume_per_cation_site_A3": 23.4, "by_element": {"Al": {"coordination": 4.0, "bond_A": 1.898, "bader_charge_e": 2.49}, "La": {"coordination": 4.0, "bond_A": 2.305, "bader_charge_e": 1.78}, "Sc": {"coordination": 3.9, "bond_A": 2.075, "bader_charge_e": 1.87}, "N": {"coordination": 3.6, "bond_A": 1.935, "bader_charge_e": -2.28}}, "mean_stress_in_the_plane_GPa": -6.3}, "r²SCAN": {"a_A": 3.23, "c_A": 5.205}, "PBEsol": {"a_A": 3.231, "c_A": 5.183}, "LDA": {"a_A": 3.206, "c_A": 5.135}, "gap_eV": {"r²SCAN+rVV10": 3.0, "r²SCAN": 3.04, "PBEsol": 2.63, "LDA": 2.56, "HSE06": 3.85}}, "layered hexagonal (held flat)": {"r²SCAN+rVV10": {"a_A": 3.226, "c_A": 5.016, "c_over_a": 1.555, "mean_u": 0.5, "least_and_most_buckling_of_a_column_A": [0.0, 0.0], "volume_per_cation_site_A3": 22.6, "by_element": {"Al": {"coordination": 3.3, "bond_A": 1.817, "bader_charge_e": 2.49}, "La": {"coordination": 3.8, "bond_A": 2.25, "bader_charge_e": 1.73}, "Sc": {"coordination": 3.8, "bond_A": 2.022, "bader_charge_e": 1.86}, "N": {"coordination": 3.0, "bond_A": 1.855, "bader_charge_e": -2.27}}, "mean_stress_in_the_plane_GPa": -27.4}, "r²SCAN": {"a_A": 3.23, "c_A": 5.119}, "PBEsol": {"a_A": 3.231, "c_A": 4.721}, "LDA": {"a_A": 3.206, "c_A": 4.645}, "gap_eV": {"r²SCAN+rVV10": 1.95, "r²SCAN": 2.05, "PBEsol": 1.44, "LDA": 1.36, "HSE06": 2.72}, "last_filled_and_first_empty_levels'_shifts_from_the_wurtzite_phase_eV": {"HSE06": [0.68, -0.45]}}}, "r²SCAN+rVV10_structure_of_the_wurtzite_phase": {"cell_A": [[9.678, 0.0, 0.0], [0.0, 11.175, 0.0], [0.0, 0.0, 10.385]], "fractional_positions": {"Al": "0.0010 0.0045 0.9957; 0.1583 0.2466 0.0182; 0.0000 0.1577 0.2535; 0.1637 0.4048 0.2533; 0.9941 0.9949 0.4966; 0.1578 0.2428 0.4941; 0.9984 0.1454 0.7446; 0.9999 0.4959 0.0256; 0.1655 0.9290 0.2532; 0.9977 0.4979 0.5069; 0.1633 0.7530 0.5177; 0.9914 0.6698 0.7461; 0.1617 0.9175 0.7429; 0.3358 0.1750 0.2622; 0.5050 0.4097 0.2698; 0.5093 0.2436 0.4990; 0.3273 0.4934 0.0251; 0.4993 0.7653 0.9942; 0.5069 0.9266 0.2541; 0.5057 0.7563 0.5014; 0.5001 0.9163 0.7414; 0.8398 0.2377 0.0130; 0.6654 0.1631 0.2568; 0.6734 0.9958 0.4994; 0.8354 0.2358 0.4977; 0.6731 0.1513 0.7420; 0.8320 0.7640 0.9867; 0.8282 0.9296 0.2455; 0.6725 0.5048 0.5041; 0.8350 0.7533 0.5137; 0.6693 0.6874 0.7407; 0.8378 0.9174 0.7459", "La": "0.1783 0.4065 0.7674; 0.0052 0.6913 0.2574; 0.8327 0.3989 0.7570; 0.6531 0.5170 0.9964", "Sc": "0.1629 0.7521 0.9726; 0.3203 0.9974 0.0141; 0.4952 0.2485 0.9977; 0.3325 0.9945 0.4777; 0.3320 0.1506 0.7408; 0.4993 0.4149 0.7230; 0.3396 0.6814 0.2334; 0.3299 0.5040 0.4714; 0.3478 0.6704 0.7478; 0.6691 0.9970 0.9903; 0.8334 0.4055 0.2529; 0.6646 0.6837 0.2587", "N": "0.0012 0.0003 0.1850; 0.1643 0.2399 0.2015; 0.9983 0.1561 0.4343; 0.1477 0.4055 0.4403; 0.9991 0.9888 0.6800; 0.1514 0.2200 0.6725; 0.0010 0.1678 0.9378; 0.1631 0.4148 0.9932; 0.0099 0.4933 0.2052; 0.1899 0.7880 0.1621; 0.9999 0.6668 0.4779; 0.1447 0.9052 0.4335; 0.0033 0.5161 0.6856; 0.1581 0.7533 0.7071; 0.9775 0.6525 0.9420; 0.1535 0.9296 0.9221; 0.3361 0.0097 0.2265; 0.5036 0.2510 0.2052; 0.3350 0.1815 0.4445; 0.5177 0.4086 0.4538; 0.3313 0.9781 0.6793; 0.5164 0.2326 0.6812; 0.3134 0.1693 0.9456; 0.4578 0.4122 0.9230; 0.3369 0.4866 0.2157; 0.5050 0.7758 0.1753; 0.3315 0.6925 0.4416; 0.5210 0.9119 0.4342; 0.3409 0.5125 0.6625; 0.5125 0.7627 0.6797; 0.3511 0.6541 0.9606; 0.4854 0.9192 0.9245; 0.6635 0.0077 0.1938; 0.8336 0.2255 0.1954; 0.6691 0.1588 0.4396; 0.8330 0.4090 0.4669; 0.6682 0.9908 0.6889; 0.8374 0.2082 0.6744; 0.6811 0.1736 0.9264; 0.8497 0.4010 0.9923; 0.6550 0.5036 0.2215; 0.8152 0.7787 0.1661; 0.6730 0.6707 0.4576; 0.8338 0.9126 0.4347; 0.6596 0.5267 0.6911; 0.8359 0.7584 0.6935; 0.6638 0.7103 0.9213; 0.8513 0.9216 0.9274"}}, "run_times": ["one phase's search with PET-MAD, and its r²SCAN+rVV10 relaxations in our DFT code, 2 runs (96 atoms): 236 to 328 s each on 4 vCPUs (AMD EPYC).", "one phase's r²SCAN+rVV10 relaxations in our DFT code as a clamped film, with starts and steps from PET-MAD (96 atoms): 144 s on 8 vCPUs (Intel Xeon).", "one route's r²SCAN+rVV10 relaxations and elastic bands in our DFT code, with starts and steps from PET-MAD (96 atoms): 1,493 s on 8 vCPUs (Intel Xeon).", "r²SCAN+rVV10 single points in our DFT code, with a search for lower electronic states and Bader charges (96 atoms): 566 s on 8 vCPUs (AMD EPYC).", "the phases, bands and saddle relaxed again in r²SCAN, in our DFT code, with steps from PET-MAD (96 atoms): 1,856 s on 8 vCPUs (Intel Xeon).", "r²SCAN single points in our DFT code, with a search for lower electronic states (96 atoms): 283 s on 8 vCPUs (Intel Xeon).", "the phases, bands and saddle relaxed again in PBEsol, in our DFT code, with steps from PET-MAD (96 atoms): 2,623 s on 8 vCPUs (Intel Xeon).", "PBEsol single points in our DFT code, with a search for lower electronic states (96 atoms): 62 s on 8 vCPUs (AMD EPYC).", "the phases, bands and saddle relaxed again in LDA, in our DFT code, with steps from PET-MAD (96 atoms): 2,212 s on 8 vCPUs (Intel Xeon).", "LDA single points in our DFT code, with a search for lower electronic states (96 atoms): 60 s on 8 vCPUs (Intel Xeon).", "HSE06 single points in our DFT code, with a search for lower electronic states (96 atoms): 967 s on 16 vCPUs (Intel Xeon)."]}